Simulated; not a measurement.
{"formula": "Fe2Nb2O7", "space_group": "C2/m", "property": "orbital make-up of the electronic states", "method": {"name": "r²SCAN+U (U = 2.5 eV on Fe), with Löwdin's projections of the states", "program": "our DFT code", "known_error": "In our tests on eleven compounds of Cr to Ni, VASP's U, which acts on other orbitals than our DFT code's, gave the d states 1 to 9 points more of the valence edge, in one made the lowest empty state another band's, and moved the d states' centre up by up to 0.4 eV and the anion's p down by up to 0.6 in the five where those were compared, while another choice of orbitals often changes a share by 10 to 60% of itself."}, "notes": ["Our DFT code projects the states on free atoms' orbitals, made orthogonal by Löwdin's method, and our own script averages over energy, so counts and shares are approximate.", "A shell's centre is the mean energy of the middle 80% of its filled states, over all its element's atoms, and its marks are the means around their 10% and 90% points. Its count includes its share of the bonds, so a formally empty shell has one too.", "What a shell has below the lowest energy that is counted, as in the 2s bands of N, O and F, is left out, so its count can be short.", "Energies are from the valence-band top, and states are counted down to −12 eV. A shell may have gaps between its marks, so its centre is a mean and needn't be a level. Weight in a distant band can pull a mark far out, and the centre too.", "The U lowers the filled states of the shell that it acts on and raises the empty ones, so these figures depend on its size.", "The shares of the highest filled and the lowest empty state are means over any states that are degenerate with them. Those within 0.3 eV can differ, since a flatter band nearby can outweigh that state.", "The rest of the states lies in shells that aren't named, such as most elements' outer s, or in no orbital, as between the atoms. Most metals' empty p shells aren't projected on, so their neighbours' counts and shares take in part of that weight.", "The remaining notes are on the crystal's structure and ground state.", "In our tests on oxides, the gap in r²SCAN with a U missed measured ones by 0.5 eV on average, and was about as often too wide as too narrow.", "r²SCAN+U can choose the wrong magnetic order, or give one to a crystal that really has none."], "caution": "The crystal's structure or ground state is in some doubt; see the notes after the results.", "structure": {"cell": {"a": 6.61, "b": 8.908, "c": 5.254, "beta": 100.19}, "sites": [["Fe", "4g", 0, 0.3086, 0], ["Nb", "4i", 0.2572, 0, 0.3918], ["O", "2c", 0, 0, 0.5], ["O", "4i", 0.4336, 0, 0.7234], ["O", "8j", 0.2322, 0.1737, 0.1992]], "relaxed_in": "r²SCAN+U (U = 2.5 eV on Fe)", "starting_structure": "a calculated one from the Open Quantum Materials Database"}, "values": {"filled_shells": {"Fe 3d": {"electrons_per_atom": 6.1, "centre_eV": -3.49, "lower_mark_eV": -6.0, "upper_mark_eV": -0.4}, "Nb 4d": {"electrons_per_atom": 2.6, "centre_eV": -5.36, "lower_mark_eV": -6.6, "upper_mark_eV": -3.2}, "O 2p": {"electrons_per_atom": 4.9, "centre_eV": -4.17, "lower_mark_eV": -6.3, "upper_mark_eV": -2.2}}, "shares_within_0.3_eV_of_the_valence_band_top_percent": {"Fe 3d": 89, "O 2p": 9, "Nb 4d": 2, "the rest": 1}, "shares_within_0.3_eV_of_the_conduction_band_bottom_percent": {"Nb 4d": 71, "O 2p": 15, "Fe 3d": 5, "the rest": 9}, "shares_of_the_highest_filled_state_percent": {"Fe 3d": 88, "O 2p": 11, "the rest": 1}, "shares_of_the_lowest_empty_state_percent": {"Nb 4d": 71, "O 2p": 12, "Fe 3d": 6, "the rest": 11}}, "ground_state": {"method": "r²SCAN+U", "program": "our DFT code", "energy_above_hull_meV_per_atom": 62, "magnetic_order": "antiferromagnetic"}, "notes_on_the_results": {"notes": ["The remaining notes are on the crystal's structure and ground state.", "The lowest calculated mixture of competing phases rests on the fitted energy of Fe, with which that metal's compounds are usually off by 0.1 eV for each of its atoms, and seldom by over 0.3. Alloys and other metal-rich compounds of Fe are left out in r²SCAN+U, and one of them might lower the mixture.", "The electrons with a U may settle in several states, and this is the lowest that a search found in this cell."]}, "run_times": {"this_property": ["Our DFT code, r²SCAN+U single point with density of states (22 atoms, 4×4×4 k-mesh, 9×9×9 k-mesh for the density of states, spin-polarised): 57 s on 16 vCPUs (AMD EPYC)."]}}